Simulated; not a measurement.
{"series": "Capture at the levels of V_La in hexagonal La₂O₃", "what_changes": "the charge", "about": "These values are gathered from the members' own records, and the series may have further members that aren't given here. A pair of members is compared in the methods that have both. The methods disagree on it if two put it in opposite orders, each by more than any stated margin, and it's otherwise too close to tell if one is within that margin. Signs are counted likewise. A percentage is null where the mean size is within the margin. Agreement between methods doesn't show that they're right.", "quantities": [{"quantity": "the level above the valence band, in eV", "methods_and_checks": ["DFT, in supercells of 120 to 224 sites, with the screened hybrid HSE06, r²SCAN with 1/ε∞ of exact exchange (DD-r²SCAN), the middle-range hybrid HISS and plain r²SCAN. Each has its own band edges and its own curves, along the line between the two charges' minima. A small v is a vacancy. HSE06's levels passed their lab check, missing 55 measured ones, mostly in Si, Ge and GaN, by 0.13 eV on average (10% of the gap), while HISS's and r²SCAN's failed it. HSE06's differences within a host missed by 0.14 eV, nearly their own mean size, its only three in oxides were about 0.4 eV too shallow, and no gate oxide or silicon nitride was checked."], "members": [{"member": "(+3/+2)", "note": "Its own record has further notes. It's outside the gap in r²SCAN.", "HSE06": 0.49, "DD-r²SCAN": 1.03, "HISS": 1.05, "r²SCAN": -0.16}, {"member": "(+2/+1)", "HSE06": 2.51, "DD-r²SCAN": 2.77, "HISS": 2.55, "r²SCAN": 2.17}, {"member": "(+1/0)", "HSE06": 3.03, "DD-r²SCAN": 3.27, "HISS": 3.17, "r²SCAN": 2.57}, {"member": "(0/-1)", "note": "Its own record has further notes.", "HSE06": 4.27, "DD-r²SCAN": 4.67, "HISS": 4.7, "r²SCAN": 3.7}], "agreement": {"margin": 0.03, "all methods": {"on_each_pair's_order": {"agree": 6, "disagree": 0}}, "DD-r²SCAN against HSE06": {"on_each_member's_sign": {"agree": 4, "disagree": 0}, "on_each_pair's_order": {"agree": 6, "disagree": 0}, "mean_difference": 0.36, "mean_absolute_difference_as_percent_of_the_mean_size": 14.0, "mean_absolute_difference_in_changes_between_members_as_percent_of_their_mean_size": 8.8}, "HISS against HSE06": {"on_each_member's_sign": {"agree": 4, "disagree": 0}, "on_each_pair's_order": {"agree": 6, "disagree": 0}, "mean_difference": 0.293, "mean_absolute_difference_as_percent_of_the_mean_size": 11.4, "mean_absolute_difference_in_changes_between_members_as_percent_of_their_mean_size": 15.6}, "r²SCAN against HSE06": {"on_each_pair's_order": {"agree": 6, "disagree": 0}, "mean_difference": -0.505, "mean_absolute_difference_as_percent_of_the_mean_size": 19.6, "mean_absolute_difference_in_changes_between_members_as_percent_of_their_mean_size": 8.8}}}, {"quantity": "the mean of the two charges' relaxation energies, in eV", "methods_and_checks": ["DFT, in supercells of 120 to 224 sites, with the screened hybrid HSE06, r²SCAN with 1/ε∞ of exact exchange (DD-r²SCAN), the middle-range hybrid HISS and plain r²SCAN. Each has its own band edges and its own curves, along the line between the two charges' minima. A small v is a vacancy. These missed their lab check: 20 in HSE06, mostly in GaN, were too large by 0.17 eV on average (53% of their mean), as an offset and not a factor, though changes within a host were good to 28%."], "members": [{"member": "(+3/+2)", "note": "Its own record has further notes. HSE06's and r²SCAN's rest on an extended curve.", "HSE06": 1.09, "DD-r²SCAN": 1.14, "HISS": 1.2}, {"member": "(+2/+1)", "HSE06": 1.4, "DD-r²SCAN": 1.44, "HISS": 1.51, "r²SCAN": 1.24}, {"member": "(+1/0)", "HSE06": 1.42, "DD-r²SCAN": 1.46, "HISS": 1.55, "r²SCAN": 1.21}, {"member": "(0/-1)", "note": "Its own record has further notes. HSE06's, DD-r²SCAN's, HISS's and r²SCAN's rest on an extended curve.", "HSE06": 1.83, "DD-r²SCAN": 2.07, "HISS": 2.12, "r²SCAN": 1.63}]}, {"quantity": "the classical barrier to capturing an electron, in eV, where the level is in the gap and the curves give one under 2.5", "methods_and_checks": ["DFT, in supercells of 120 to 224 sites, with the screened hybrid HSE06, r²SCAN with 1/ε∞ of exact exchange (DD-r²SCAN), the middle-range hybrid HISS and plain r²SCAN. Each has its own band edges and its own curves, along the line between the two charges' minima. A small v is a vacancy. These missed their lab check: half of 16 in HSE06 were 0.12 to 2.3 eV where the measured activation energy is under 0.09, so a high one doesn't show that the real capture is slow."], "members": [{"member": "(+3/+2)", "note": "Its own record has further notes. HSE06's is over 2.5."}, {"member": "(+2/+1)", "note": "HSE06's, DD-r²SCAN's, HISS's and r²SCAN's rest on an extended curve."}, {"member": "(+1/0)", "note": "DD-r²SCAN's and r²SCAN's rest on an extended curve.", "r²SCAN": 0.06}, {"member": "(0/-1)", "note": "Its own record has further notes. HSE06's, DD-r²SCAN's, HISS's and r²SCAN's rest on an extended curve.", "HSE06": 0.09, "DD-r²SCAN": 0.04}]}, {"quantity": "the classical barrier to capturing a hole, in eV, where the level is in the gap and the curves give one under 2.5", "methods_and_checks": ["DFT, in supercells of 120 to 224 sites, with the screened hybrid HSE06, r²SCAN with 1/ε∞ of exact exchange (DD-r²SCAN), the middle-range hybrid HISS and plain r²SCAN. Each has its own band edges and its own curves, along the line between the two charges' minima. A small v is a vacancy. These missed their lab check: half of 16 in HSE06 were 0.12 to 2.3 eV where the measured activation energy is under 0.09, so a high one doesn't show that the real capture is slow."], "members": [{"member": "(+3/+2)", "note": "Its own record has further notes.", "HSE06": 0.08, "DD-r²SCAN": 0.0, "HISS": 0.0}, {"member": "(+2/+1)"}, {"member": "(+1/0)", "note": "HSE06's, DD-r²SCAN's, HISS's and r²SCAN's rest on an extended curve."}, {"member": "(0/-1)", "note": "Its own record has further notes."}]}]}